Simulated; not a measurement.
{"formula": "CoCrTe2", "space_group": "P2_1/c", "property": "orbital make-up of the electronic states", "method": {"name": "r²SCAN+rVV10, with Löwdin's projections of the states", "program": "our DFT code", "known_error": "In our tests on 61 crystals, our DFT code and VASP agreed within 0.05 eV on a centre and 1 point on a share nine times in ten, but another choice of orbitals often changes a share by 10 to 60% of itself, and typically moves a centre by 0.1 eV, or by 0.3 for an early metal's d and 0.7 for a metal's p."}, "notes": ["Our DFT code projects the states on free atoms' orbitals, made orthogonal by Löwdin's method, and our own script averages over energy, so counts and shares are approximate.", "A shell's centre is the mean energy of the middle 80% of its filled states, over all its element's atoms, and its marks are the means around their 10% and 90% points. Its count includes its share of the bonds, so a formally empty shell has one too.", "Energies are from the Fermi level, and states are counted down to −12 eV, or −17 for Cr 3d, Te 5s and Te 5p. A shell may have gaps between its marks, so its centre is a mean and needn't be a level. Weight in a distant band can pull a mark far out, and the centre too.", "Densities of states are of both spins, and are converged to about 5%, except beside narrow peaks and in dips. Those at the Fermi level are averaged over about 0.1 eV, so beside a steep edge they take in its tail.", "The rest of the states lies in shells that aren't named, such as most elements' outer s, or in no orbital, as between the atoms. Most metals' empty p shells aren't projected on, so their neighbours' counts and shares take in part of that weight.", "These states are calculated without spin–orbit coupling, which would split Te 5p.", "The remaining notes are on the crystal's structure and ground state.", "r²SCAN+rVV10 can give a metal moments that are too large, or that the real one lacks, and can choose the wrong order.", "r²SCAN puts the magnetic metals Cr, Fe and Co too low in energy beside many of their compounds, so this crystal's energy above the hull may be too high."], "caution": "The crystal's structure or ground state is in some doubt; see the notes after the results.", "structure": {"cell": {"a": 8.017, "b": 6.586, "c": 8.174, "beta": 117.75}, "sites": [["Co", "4e", 0.1201, 0.1211, 0.0605], ["Cr", "4e", 0.0244, 0.5357, 0.812], ["Te", "4e", 0.2123, 0.7383, 0.1432], ["Te", "4e", 0.3029, 0.2554, 0.8955]], "relaxed_in": "r²SCAN+rVV10", "starting_structure": "a calculated one from the Alexandria database"}, "values": {"filled_shells": {"Co 3d": {"electrons_per_atom": 7.8, "centre_eV": -2.64, "lower_mark_eV": -4.5, "upper_mark_eV": -0.7}, "Cr 3d": {"electrons_per_atom": 5.0, "centre_eV": -2.08, "lower_mark_eV": -4.3, "upper_mark_eV": -0.7}, "Te 5s": {"electrons_per_atom": 1.8, "centre_eV": -11.57, "lower_mark_eV": -12.4, "upper_mark_eV": -7.3}, "Te 5p": {"electrons_per_atom": 4.4, "centre_eV": -3.2, "lower_mark_eV": -5.3, "upper_mark_eV": -1.0}}, "states_at_the_fermi_level_per_eV_per_atom": 0.14, "mean_states_per_eV_per_atom_in_ranges_from_the_fermi_level": {"−1.5 to 0 eV": 0.89, "−0.3 to 0 eV": 0.3, "0 to 0.3 eV": 0.31, "0 to 1.5 eV": 0.5}, "shares_at_the_fermi_level_percent": {"Co 3d": 41, "Te 5p": 29, "Cr 3d": 24, "Te 5s": 1, "the rest": 6}, "states_at_the_fermi_level_per_eV_per_atom_of_its_element": {"Co 3d": 0.23, "Cr 3d": 0.14, "Te 5s": 0.002, "Te 5p": 0.082}}, "ground_state": {"method": "r²SCAN+rVV10", "program": "our DFT code", "energy_above_hull_meV_per_atom": 135, "magnetic_order": "antiferromagnetic"}, "notes_on_the_results": {"notes": ["Within 1.5 eV of the Fermi level the density of states, per eV and atom and averaged over about 0.1 eV, is highest (1.22) at −1.15 eV. Within 1.5 eV of the Fermi level it is lowest (0.13) at −0.05 eV.", "The remaining notes are on the crystal's structure and ground state.", "The ground state's bands, in r²SCAN+rVV10, touch or overlap only slightly, and that functional can close a real gap."]}, "run_times": {"this_property": ["Our DFT code, r²SCAN+rVV10 single point with density of states (32 atoms, 90 k-points, 400-point k-mesh for the density of states, spin-polarised): 8.7 min on 16 vCPUs (Intel Xeon)."]}}